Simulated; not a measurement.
{"formula": "PoO2", "space_group": "Fm-3m", "property": "doping limits", "method": {"name": "r²SCAN supercells of the charged native defects, at one k-point, corrected for their size, and set against HSE06's band edges", "program": "VASP 6.6.1, with our DFT code for the band edges and the permittivity, and pydefect 0.10.1 for the correction", "known_error": "Where two crystals' limits differed by 0.75 eV or more, the one with the lower value had reached the higher measured carrier density in 26 of 26 p-type pairs, mostly against three oxides, and 36 of 47 n-type ones, and in wide gaps the limits can be too hopeful by 0.7 eV or more."}, "notes": ["A limit is the Fermi level at which the first of these native defects costs nothing, and says nothing of whether a dopant dissolves or is shallow.", "The remaining notes are on the crystal's structure and ground state.", "A real form can lie above another if it is made at high pressure or temperature. DFT can also misrank two forms, as r²SCAN puts rutile above anatase, and hcp Co above bcc.", "Nearly all the compounds of Po from which the hull is built are copies of like elements' compounds, so a missing competing phase is likelier than usual.", "Without spin–orbit coupling, the gap in r²SCAN of a compound of Pb, Bi or Po can be far wider than the real one, as it is in PbTe and Bi₂Te₃.", "With spin–orbit coupling a gap in r²SCAN is usually too narrow, so it needn't be nearer the real one than the gap without."], "caution": "Some of these results are doubtful; see the notes after them.", "values": {"host_band_gap_eV": 2.58, "p_type_limit_above_valence_band_eV": 1.25, "n_type_limit_below_conduction_band_eV": 0.56, "growth_for_these_limits": "the best for each doping"}, "structure": {"cell": {"a": 5.453}, "sites": [["Po", "4a", 0, 0, 0], ["O", "8c", 0.25, 0.25, 0.25]], "relaxed_in": "r²SCAN", "starting_structure": "a measured one from the Crystallography Open Database"}, "ground_state": {"method": "r²SCAN", "program": "our DFT code", "energy_above_hull_meV_per_atom": 73, "magnetic_order": "none"}, "notes_on_the_results": {"notes": ["The limits are from vacancies of Po and O; interstitial Po and O; the antisites O on Po and Po on O. Net charges are in brackets, with any spin. With its electrons paired, each is taken at its usual charges, or, if it has none, at growing charges of both signs, up to one that is too great for it, and beyond 4 only as far as its ions' full charges lead. Unpaired electrons are tried where one of those states has a level for them. A listed state needn't be the defect's stable one anywhere in the gap, and at a high charge may include carriers that the host traps beside it. The supercell has 60 atoms, and its images lie 10.2 Å apart. There, at one mean-value k-point, away from Γ, VASP relaxed 37 defect structures with PBEsol, and then, with r²SCAN, each defect's best at each charge that it held. A relaxation stops, often at its first step in the second functional, once it is predicted to gain under 4 meV more in the first or 8 meV in the second, and that gain is counted. One that runs out of steps may have up to 50 meV left. The size correction (after Kumagai and Oba) uses a static permittivity of over 200.", "Aligned by the mean electrostatic potential, HSE06's valence-band top lies 0.51 eV below r²SCAN's, and its conduction-band bottom 0.13 eV above r²SCAN's, whose gap is 1.94 eV with the supercell's settings. These values leave out spin–orbit coupling, which narrows the ground state's gap by 0.62 eV. The chemical potentials are bounded by the crystal's competing phases, calculated in our DFT code with r²SCAN at 0 K, and by O₂ at 1000 K and 1 bar, with free energies from CODATA and the NIST-JANAF tables. Any lower form of its own formula is ignored.", "p-type limit: 1.25 eV, counted from the valence-band top into the gap. With the Fermi level there, the O vacancy (3+, spin 1/2) costs nothing. This is in the growth that favours p-type doping most, with chemical potentials, counted from the elements at 0 K, of −0.85 eV for Po and −1.10 eV for O, in equilibrium with O₂ gas at 1000 K and 1 bar.", "In that growth, with the Fermi level at the valence-band top, the formation energies, in the order in which the donors would pin it, are −3.76 eV for the O vacancy (3+, spin 1/2), −2.39 eV for the O vacancy (2+), −6.11 eV for Po on O (6+), −6.95 eV for Po on O (7+, spin 1/2), −3.59 eV for interstitial Po (7+, spin 1/2), −2.44 eV for interstitial Po (6+, spin 1), −1.53 eV for interstitial Po (5+, spin 1/2), −1.16 eV for interstitial Po (4+), −0.51 eV for Po on O (5+, spin 1/2), 0.77 eV for Po on O (4+), 1.41 eV for Po on O (3+, spin 1/2), 2.95 eV for Po on O (2+) and 4.96 eV for O on Po (2+, spin 1). For a lower form of Po on O (4+) there is only a rough estimate from PBEsol, by which it would pin the Fermi level later. Around the O vacancy (3+, spin 1/2), its 4 nearest Po (at first 2.36 Å away) move about 0.1 Å outwards, and its 6 nearest O (at first 2.73 Å away) move by 0.2 to 0.5 Å inwards.", "n-type limit: 0.56 eV, counted from the conduction-band bottom into the gap. With the Fermi level there, the Po vacancy (4−) costs nothing. This is in the growth that favours n-type doping most, with chemical potentials, counted from the elements at 0 K, of 0.00 eV for Po and −1.53 eV for O, in equilibrium with elemental Po.", "In that growth, with the Fermi level at the conduction-band bottom, the formation energies, in the order in which the acceptors would pin it, are −2.24 eV for the Po vacancy (4−), −0.85 eV for interstitial O (2−), 0.24 eV for O on Po (4−), 0.69 eV for the Po vacancy (3−, spin 1/2), 2.08 eV for O on Po (3−, spin 1/2), 3.56 eV for O on Po (2−) and 5.14 eV for O on Po (−, spin 1/2). For Po on O (2−) and Po on O (4−) there is only a rough estimate from PBEsol, by which each would pin the Fermi level later. Around the Po vacancy (4−), its 8 nearest O (at first 2.36 Å away) move about 0.25 Å outwards.", "HSE06 often falls short in a gap this wide. DD-RSH-CAM, a hybrid whose exact exchange follows the crystal's screening in r²SCAN, puts the band edges 2.8 eV apart, by our DFT code and without spin–orbit coupling. In oxides that is often 0.5 eV or more too wide. With its edges in place of HSE06's, the same defects would give a p-type limit of 1.41 eV and an n-type limit of 0.65 eV. In our tests on four oxides and nitrides, published n-type limits lay within about 0.2 eV of DD-RSH-CAM's, and three p-type ones between the two hybrids'.", "O on Po (+) is left out, since it doesn't hold that charge here, and takes electrons from the valence band or from distant atoms. O on Po (6−) and O on Po (5−) are left out, since each doesn't hold that charge here, and gives electrons to the conduction band or to distant atoms. Whether a defect holds a charge was tested only in PBEsol or r²SCAN, so a state that is left out might be held with the Fermi level between r²SCAN's band edge and HSE06's. One of the runs for O on Po (6−) gave no usable energy, so a cheaper form may have been missed. A hole or an electron in a wide orbital that is made of a band's own states is taken to move with that band's edge from r²SCAN to HSE06. The formation energies above include that change, which is 0.51 eV for the Po vacancy (3−, spin 1/2).", "The remaining notes are on the crystal's structure and ground state.", "Its volume ends 9% smaller than in the measured structure from which it began, which is beyond the usual error.", "The crystal lies 73 meV per atom above another structure of this formula, one built by analogy with a form of TeO₂, in space group Pbca."]}, "run_times": {"this_property": ["Our DFT code, r²SCAN single point (3 atoms, 6×6×6 k-mesh): 2 s on 4 vCPUs (AMD EPYC).", "Our DFT code, HSE06 single point with band energies (3 atoms, 6×6×6 k-mesh, bands at 2 k-points): 9 s on 16 vCPUs (AMD EPYC).", "Our DFT code, r²SCAN single point with band energies (3 atoms, 432 k-points, bands at 4 k-points): 2 s on 4 vCPUs (AMD EPYC).", "Our DFT code, r²SCAN DFPT Γ-point phonons, permittivity and Born charges with their ground state (3 atoms, 6×6×6 k-mesh, 6×6×6 k-mesh for the field's response in a reduced basis, 10×10×10 k-mesh for the sum of the electric susceptibility): 22 s on 4 vCPUs (Intel Xeon 6975P-C).", "Our DFT code, r²SCAN DFPT Γ-point phonons with their ground state (3 atoms, 1,024 k-points): 1.9 min on 4 vCPUs (AMD EPYC 7R43).", "pydefect, finite-size charge corrections, 58 runs: 1 to 3 s each on 4 vCPUs (AMD EPYC), summing to 2.2 min.", "Our DFT code, r²SCAN DFPT permittivity and Born charges with their ground state (3 atoms, 6×6×6 k-mesh, 6×6×6 k-mesh for the field's response in a reduced basis, 10×10×10 k-mesh for the sum of the electric susceptibility): 26 s on 4 vCPUs (AMD EPYC).", "Our DFT code, RPA@r²SCAN dielectric matrix at one q-point with its ground state (3 atoms, 2×2×2 k-mesh, 364 empty bands, 150 eV screening cutoff): 3 s on 4 vCPUs (Intel Xeon).", "Our DFT code, DD-RSH-CAM single point (3 atoms, 6×6×6 k-mesh): 8 s on 16 vCPUs (Intel Xeon).", "Our DFT code, DD-RSH-CAM's screened stand-in single point with band energies (3 atoms, 6×6×6 k-mesh, bands at 2 k-points): 6 s on 16 vCPUs (AMD EPYC).", "Its runs, timed or not, include those on the perfect crystal, and any on an element, but not those behind its hull of competing phases."]}}